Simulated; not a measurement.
{"material": "amorphous SiO₂/largely crystalline HfO₂ with an oxide layer of Li, at 10.9×10¹⁴ cations/cm²", "family": "thinner and thicker dipole layers between amorphous silica and largely crystalline hafnia", "design": {"dopant": "Li", "codopant": null, "share": 50, "cations": 12}, "added_cations_1e14_per_cm2": {"Li": 10.88}, "method": "Learned potentials made this structure. NEP89 quenched the two films, and PET-MAD relaxed them, and then, with every mass set to 25 u, melted the middle of the stack at 5000 K, held it at 3200 K for 4.5 ps, cooled it to 1400 K in 9 ps and then to 100 K, and relaxed it. r²SCAN at 500 eV (PAW, Γ point, dipole correction) then relaxed it for up to 12 steps, towards 0.12 eV/Å. Atoms tagged 0 stayed where the potentials put them, and those tagged 2 moved as one body. The undoped stacks' and crystalline oxides' values were calculated beforehand in the DFT code, with the same PAW files. A threshold shift is the vacuum step of a blank, which is the same stack with a layer of HfO₂, less this stack's. The blank's layer has as many cations as this one. What HSE06 adds to the blank is taken from a blank with eight. No cell was tested for whether bonds still join the silica to the hafnia.", "check_against_measurements": "At this dose the method failed its check. With La, Al and Y, mean shifts from the blank were 0.37 V off, where predicting no shift gives 0.29, though the three came out in the measured order. From the stack with no layer, which wasn't the check's zero, they were 0.20 V off. The measured values were interpolated or scaled from other doses, and the other elements and quantities are unchecked at this one. No measured shift was compared for Li.", "limits": "There is no silicon channel, gate metal or fixed charge, and the layer was put at the interface by hand. The potentials have no explicit long-range electrostatics. PET-MAD's energies favour large dipoles more than r²SCAN's do, so it probably exaggerates differences between layers. The slab's free faces can set its gap. The melt's height is fixed by an assumed volume for each oxide, which the added thickness mostly repeats.", "note": "This is one small glass. Its step scatters from glass to glass by 0.6 to 1.2 V, depending on the layer, so only the mean of many is a prediction. A state's shares are as the DFT code divides it among the atoms, and another division would give other shares.", "zero_of_the_shifts": "The blank only adds HfO₂ to HfO₂, which should shift nothing, yet its vacuum step lies 0.41 ± 0.05 V from that of the stack with no layer, for an unknown cause. So the zero of these shifts is unsure by about that much, and those from the blank were mostly more negative than the measured ones.", "threshold_shift_of_all_cells_V": {"mean": -1.073, "standard_error": 0.085, "cells": 125, "mean_from_the_stack_with_no_layer": -0.671}, "r2SCAN": {"vacuum_step_hafnia_less_silica_eV": -1.529, "slab_gap_eV": 3.106, "highest_filled_state_shares": {"O": 0.93, "Si": 0.04, "Hf": 0.0, "Li": 0.03}, "lowest_empty_state_shares": {"O": 0.42, "Si": 0.0, "Hf": 0.57, "Li": 0.0}, "threshold_shift_V": -0.035, "largest_force_left_eV_per_angstrom": 0.108, "dopants": {"Li": {"effective_coordination_number": 2.97, "oxygen_bond_angstrom": 1.941, "share_of_its_oxygens_on_Si": 0.83, "share_of_its_oxygens_on_Hf": 0.3}}, "Si_O_Si_bridges": 35, "oxygens_on_one_Si": 26, "O_O_bonds": 0}, "structure_from_the_learned_potentials": {"cell_angstrom": [10.5, 10.5, 28.0], "elements": "O O O O O O Si O O O O O Si Si O O Si O O Si O O Si Si O O O Si O Si Si O O O O O Si O O O Si O O Si Si Si O Si Si Si Si Si O O Si Si O O O O O Si O O Si O O O O O O O Hf O Hf Hf O Hf Hf Hf O Hf O O O O O O O Hf Hf O Hf Hf O O O O Hf O O O Hf O O O O Hf O O O O O Hf O O O Hf Hf Hf O Hf O O O Hf Hf O O O O O O O O O O Hf Hf O O O Hf O Li O Li Li O O Li Li Li Li Li Li O O Li Li O Li", "tags": "110111010000111101000011111101010110011010100010111110011111100110000001211121212222122121212111212211212112111221112111122221221122122221211122111111111111111111", "positions_angstrom": [[9.167, 2.039, 11.813], [0.542, 0.115, 12.45], [5.738, 10.232, 6.375], [7.832, 9.551, 13.685], [5.679, 8.332, 14.936], [4.537, 1.252, 10.691], [6.43, 6.566, 7.603], [8.045, 4.008, 15.182], [1.25, 0.537, 7.488], [0.655, 1.933, 5.367], [3.642, 8.702, 6.813], [6.142, 5.999, 9.125], [5.947, 5.229, 10.531], [3.884, 8.332, 10.467], [10.074, 1.3, 9.139], [6.553, 2.204, 11.906], [0.728, 7.141, 8.004], [2.19, 1.761, 9.629], [9.621, 7.134, 5.457], [8.644, 1.46, 8.342], [10.139, 5.967, 7.761], [3.02, 0.403, 5.695], [2.89, 5.55, 15.656], [10.348, 1.58, 12.833], [7.141, 6.922, 13.376], [7.654, 10.493, 11.001], [8.347, 7.612, 11.182], [8.927, 4.152, 16.453], [0.461, 9.756, 5.262], [7.217, 8.199, 14.353], [0.999, 1.764, 8.524], [4.928, 5.928, 11.5], [2.16, 6.698, 7.352], [0.942, 7.297, 9.618], [5.396, 3.732, 10.143], [4.944, 6.432, 6.888], [1.363, 0.512, 5.871], [7.803, 2.236, 9.503], [9.617, 1.326, 14.271], [7.773, 0.113, 8.116], [3.429, 0.648, 9.697], [8.379, 9.39, 5.945], [5.497, 2.825, 15.461], [7.14, 9.61, 7.002], [4.124, 10.233, 6.752], [3.674, 7.267, 7.524], [3.984, 3.232, 12.347], [10.28, 2.947, 6.352], [1.411, 6.967, 11.162], [8.207, 6.336, 12.112], [1.069, 9.23, 13.165], [7.81, 1.573, 11.021], [10.271, 3.181, 16.563], [0.056, 8.493, 7.408], [9.87, 8.713, 5.956], [5.078, 2.678, 11.327], [0.605, 8.015, 12.204], [2.909, 7.539, 11.467], [7.365, 5.118, 11.348], [9.332, 5.534, 12.88], [7.327, 0.734, 16.256], [9.252, 5.818, 6.405], [8.962, 2.128, 6.89], [5.261, 8.762, 11.159], [5.85, 1.306, 15.552], [9.746, 4.379, 5.761], [3.961, 7.389, 9.119], [6.796, 8.162, 7.666], [7.65, 5.815, 6.81], [4.055, 0.388, 8.246], [0.745, 3.134, 7.668], [2.968, 9.699, 10.19], [4.983, 6.588, 21.208], [8.701, 1.135, 19.025], [8.354, 7.44, 17.549], [0.856, 5.883, 17.674], [4.982, 2.704, 22.681], [6.759, 4.887, 18.795], [3.232, 4.0, 22.311], [4.096, 9.649, 15.003], [1.483, 2.705, 22.683], [6.734, 9.252, 22.309], [10.233, 0.222, 20.923], [6.732, 2.751, 20.727], [8.242, 8.184, 15.642], [4.985, 7.957, 22.679], [4.982, 10.397, 22.733], [2.614, 9.183, 13.73], [3.231, 2.75, 20.726], [1.389, 8.848, 16.352], [3.233, 9.251, 22.309], [8.306, 6.286, 19.168], [6.73, 4.001, 22.311], [10.186, 2.62, 18.539], [3.56, 8.421, 16.704], [5.04, 0.592, 19.084], [3.233, 0.223, 20.919], [8.437, 9.172, 18.702], [8.481, 6.587, 21.209], [10.236, 8.001, 20.722], [3.0, 2.397, 17.743], [5.024, 6.447, 18.956], [10.233, 9.248, 22.31], [1.052, 1.195, 19.04], [3.234, 5.473, 20.922], [1.857, 9.454, 18.346], [6.387, 8.618, 17.617], [1.482, 6.587, 21.207], [2.844, 5.177, 17.286], [1.001, 4.136, 18.796], [10.431, 7.894, 17.594], [8.483, 7.956, 22.68], [8.482, 10.398, 22.738], [6.809, 10.463, 18.268], [4.423, 6.007, 15.472], [1.698, 6.752, 15.875], [10.234, 2.748, 20.729], [9.0, 10.294, 15.24], [10.338, 9.827, 18.869], [3.228, 3.942, 18.858], [1.638, 6.726, 19.18], [4.984, 1.338, 21.208], [3.234, 8.0, 20.724], [1.482, 5.146, 22.734], [4.982, 5.147, 22.736], [5.12, 7.147, 17.066], [1.483, 1.337, 21.21], [8.484, 2.706, 22.684], [4.959, 0.373, 16.643], [8.275, 3.709, 17.974], [8.479, 5.146, 22.737], [6.731, 5.473, 20.921], [2.491, 0.089, 16.022], [6.736, 8.001, 20.723], [1.482, 7.955, 22.678], [6.735, 0.225, 20.921], [1.484, 10.396, 22.736], [3.254, 0.515, 17.912], [10.232, 4.001, 22.313], [6.804, 5.942, 17.032], [0.23, 9.163, 14.606], [5.157, 3.776, 18.739], [8.485, 1.338, 21.212], [10.23, 5.473, 20.923], [5.943, 10.415, 11.936], [10.241, 10.327, 16.893], [1.057, 3.078, 14.93], [2.892, 8.022, 18.974], [0.878, 2.772, 13.003], [1.526, 5.423, 11.535], [3.39, 5.251, 12.064], [5.438, 7.316, 12.435], [7.056, 8.721, 10.356], [8.303, 3.99, 13.316], [2.165, 3.17, 11.731], [8.872, 9.26, 11.792], [2.434, 4.368, 14.728], [5.342, 0.505, 14.199], [0.406, 4.72, 12.769], [3.994, 3.268, 14.217], [9.493, 5.676, 16.788], [6.269, 4.517, 15.456]]}, "structure_after_r2SCAN": {"cell_angstrom": [10.5, 10.5, 28.0], "elements": "O O O O O O Si O O O O O Si Si O O Si O O Si O O Si Si O O O Si O Si Si O O O O O Si O O O Si O O Si Si Si O Si Si Si Si Si O O Si Si O O O O O Si O O Si O O O O O O O Hf O Hf Hf O Hf Hf Hf O Hf O O O O O O O Hf Hf O Hf Hf O O O O Hf O O O Hf O O O O Hf O O O O O Hf O O O Hf Hf Hf O Hf O O O Hf Hf O O O O O O O O O O Hf Hf O O O Hf O Li O Li Li O O Li Li Li Li Li Li O O Li Li O Li", "tags": "110111010000111101000011111101010110011010100010111110011111100110000001211121212222122121212111212211212112111221112111122221221122122221211122111111111111111111", "positions_angstrom": [[8.967, 2.077, 11.744], [0.03, -0.123, 12.233], [5.738, 10.232, 6.375], [7.328, 9.569, 13.536], [5.202, 8.24, 14.681], [4.464, 1.202, 10.705], [6.43, 6.566, 7.603], [7.552, 3.838, 14.893], [1.25, 0.537, 7.488], [0.655, 1.933, 5.367], [3.642, 8.702, 6.813], [6.142, 5.999, 9.125], [5.854, 5.183, 10.487], [3.763, 8.292, 10.479], [10.065, 1.322, 9.15], [6.415, 2.271, 11.875], [0.728, 7.141, 8.004], [2.178, 1.752, 9.628], [9.621, 7.134, 5.457], [8.644, 1.46, 8.342], [10.139, 5.967, 7.761], [3.02, 0.403, 5.695], [2.316, 5.465, 15.415], [10.112, 1.432, 12.687], [6.877, 6.848, 13.316], [7.447, 10.519, 10.933], [8.168, 7.591, 11.206], [8.384, 4.019, 16.196], [0.461, 9.756, 5.262], [6.782, 8.183, 14.196], [0.999, 1.764, 8.524], [4.808, 5.871, 11.43], [2.16, 6.698, 7.352], [0.905, 7.266, 9.605], [5.271, 3.702, 10.07], [4.944, 6.432, 6.888], [1.363, 0.512, 5.871], [7.729, 2.255, 9.437], [9.377, 1.231, 14.14], [7.773, 0.113, 8.116], [3.384, 0.604, 9.684], [8.379, 9.39, 5.945], [4.941, 2.778, 15.37], [7.14, 9.61, 7.002], [4.124, 10.233, 6.752], [3.674, 7.267, 7.524], [3.786, 3.241, 12.24], [10.28, 2.947, 6.352], [1.302, 6.844, 11.128], [8.037, 6.302, 12.126], [0.624, 9.075, 13.047], [7.618, 1.594, 10.944], [9.747, 3.08, 16.35], [0.056, 8.493, 7.408], [9.87, 8.713, 5.956], [4.924, 2.672, 11.278], [0.382, 7.779, 12.144], [2.777, 7.469, 11.459], [7.248, 5.05, 11.341], [9.161, 5.498, 12.904], [6.831, 0.697, 16.09], [9.252, 5.818, 6.405], [8.962, 2.128, 6.89], [5.1, 8.713, 11.246], [5.35, 1.267, 15.42], [9.746, 4.379, 5.761], [3.961, 7.389, 9.119], [6.796, 8.162, 7.666], [7.65, 5.815, 6.81], [4.055, 0.388, 8.246], [0.745, 3.134, 7.668], [2.872, 9.66, 10.15], [4.395, 6.432, 20.98], [8.099, 1.021, 18.813], [7.807, 7.326, 17.339], [0.273, 5.737, 17.43], [4.394, 2.548, 22.453], [6.196, 4.75, 18.531], [2.644, 3.844, 22.083], [3.641, 9.599, 14.841], [0.895, 2.549, 22.456], [6.146, 9.095, 22.081], [9.645, 0.065, 20.695], [6.144, 2.594, 20.499], [7.765, 8.218, 15.504], [4.397, 7.8, 22.451], [4.394, 10.24, 22.505], [2.141, 9.136, 13.633], [2.643, 2.593, 20.498], [0.89, 8.746, 16.161], [2.645, 9.094, 22.081], [7.723, 6.135, 18.944], [6.142, 3.844, 22.083], [9.628, 2.462, 18.305], [3.055, 8.34, 16.49], [4.478, 0.464, 18.892], [2.645, 0.066, 20.691], [7.885, 9.039, 18.513], [7.893, 6.43, 20.981], [9.648, 7.845, 20.495], [2.441, 2.283, 17.591], [4.407, 6.353, 18.705], [9.645, 9.092, 22.082], [0.498, 1.04, 18.83], [2.646, 5.317, 20.694], [1.324, 9.289, 18.168], [5.843, 8.51, 17.392], [0.894, 6.43, 20.979], [2.224, 4.975, 17.002], [0.4, 3.996, 18.595], [9.882, 7.76, 17.401], [7.895, 7.799, 22.452], [7.894, 10.241, 22.51], [6.268, 10.348, 18.081], [3.845, 5.92, 15.241], [1.157, 6.673, 15.679], [9.646, 2.592, 20.501], [8.529, 10.289, 15.079], [9.796, 9.65, 18.671], [2.625, 3.862, 18.658], [1.099, 6.522, 18.947], [4.396, 1.181, 20.98], [2.646, 7.844, 20.496], [0.894, 4.99, 22.506], [4.394, 4.99, 22.508], [4.586, 7.041, 16.837], [0.895, 1.18, 20.983], [7.896, 2.55, 22.456], [4.456, 0.302, 16.482], [7.695, 3.572, 17.699], [7.891, 4.99, 22.509], [6.143, 5.316, 20.693], [1.978, 0.007, 15.879], [6.148, 7.845, 20.496], [0.894, 7.799, 22.45], [6.147, 0.068, 20.693], [0.896, 10.24, 22.508], [2.684, 0.404, 17.766], [9.644, 3.844, 22.085], [6.25, 5.824, 16.786], [-0.282, 9.04, 14.437], [4.558, 3.706, 18.62], [7.897, 1.182, 20.984], [9.642, 5.317, 20.695], [5.856, 10.329, 12.079], [9.717, 10.236, 16.733], [0.607, 2.834, 14.798], [2.372, 7.821, 18.733], [0.807, 2.442, 12.867], [1.411, 5.29, 11.47], [3.283, 5.142, 11.948], [5.078, 7.218, 12.502], [6.831, 8.639, 10.377], [8.016, 3.875, 12.983], [1.908, 3.227, 11.583], [8.696, 9.302, 11.606], [1.811, 4.335, 14.441], [4.876, 0.478, 14.05], [0.347, 4.768, 12.936], [3.448, 3.138, 14.06], [8.911, 5.554, 16.548], [5.793, 4.42, 15.1]]}, "run_times": ["melt and quench of 2 cells with the learned potential PET-MAD, 64 runs (162 atoms): 2,382 to 5,534 s each on 4 vCPUs (AMD EPYC, Intel Xeon).", "r²SCAN relaxation, 125 runs (162 atoms): 84 to 815 s each on 16 vCPUs (AMD EPYC, Intel Xeon).", "HSE06 single point, 4 runs (162 atoms): 413 to 590 s each on 16 vCPUs (AMD EPYC)."]}